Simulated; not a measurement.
{"formula": "LaScO3", "space_group": "Pnma", "property": "point defect", "of": {"defect": "N on O's site", "site": ["O", "8d", 0.2042, 0.5522, 0.7043]}, "method": {"name": "r²SCAN supercell at one k-point, searched from several starting structures in PBEsol, relaxed in VASP, given its energies by single points in our DFT code, corrected for its size, and set against HSE06's band edges", "program": "VASP 6.6.1 for the supercells' structures, with our DFT code for their energies, our DFT code for the band edges and the permittivity, and pydefect 0.10.1 for the correction", "known_error": "Twenty-four acceptors' levels were 0.26 eV from measured ones on average, and mostly too deep; formation energies were 0.5 eV off for Schottky and Frenkel pairs, nearly all in halides, and a like calculation of neutral oxygen vacancies was 0.8 eV off. All those tests but the oxygen vacancies' had VASP's energies for the supercells, and not our DFT code's. The cells weren't relaxed again in our DFT code, which would usually change the energies only slightly. A capture's relaxation and emission peak are more sensitive to that."}, "notes": ["The remaining notes are on the crystal's structure and ground state.", "The gap in r²SCAN is typically 20 to 30% too narrow, by our tests."], "caution": "Some of these results are doubtful; see the notes after them.", "structure": {"cell": {"a": 5.796, "b": 8.097, "c": 5.678}, "sites": [["La", "4c", 0.0438, 0.25, 0.4891], ["Sc", "4a", 0, 0, 0], ["O", "4c", 0.4679, 0.25, 0.598], ["O", "8d", 0.2042, 0.5522, 0.7043]], "relaxed_in": "r²SCAN", "starting_structure": "a measured one from the Crystallography Open Database"}, "values": {"host_band_gap_eV": 5.85, "stable_charges": null, "transition_levels": [{"charges": "+3/+2", "above_valence_band_eV": null, "below_conduction_band_eV": null}, {"charges": "+2/+1", "above_valence_band_eV": null, "below_conduction_band_eV": null}, {"charges": "+1/0", "above_valence_band_eV": null, "below_conduction_band_eV": null}, {"charges": "0/-1", "above_valence_band_eV": 2.1, "below_conduction_band_eV": 3.75}], "formation_energy_with_fermi_level_at_valence_band_top_eV": {"+3": null, "+2": null, "+1": null, "0": 2.18, "-1": 4.28}, "formation_energy_with_fermi_level_in_mid_gap_eV": 1.36, "growth_for_these_energies": {"favours_the_defect": "most", "chemical_potentials_from_elements_at_0_K_eV": {"N": -1.03, "O": -4.42}, "in_equilibrium_with": ["N₂ gas at 1000 K and 1 bar", "solid La₂O₃ from the Materials Project", "solid ScN from the Materials Project"]}, "unpaired_electrons": {"+3": null, "+2": null, "+1": 0, "0": 1, "-1": 0}, "capture_of_a_carrier": {"charge_before": 0, "captures": "electron", "zero_phonon_line_eV": 3.75, "relaxation_energy_eV": null, "mean_phonon_energy_meV": null, "huang_rhys_factor": null, "classical_barrier_to_nonradiative_capture_eV": null, "emission_peak_if_radiative_eV": null, "emission_width_at_300_K_eV": null}}, "ground_state": {"method": "r²SCAN", "program": "our DFT code", "energy_above_hull_meV_per_atom": 0, "magnetic_order": "none"}, "notes_on_the_results": {"notes": ["Charges from +3 to −1 were calculated, in a supercell of 80 atoms whose images lie 11.4 Å apart. There, at one mean-value k-point, away from Γ, VASP relaxed 18 defect structures with PBEsol, and then, with r²SCAN, the best at each charge that the defect held. A relaxation stops, often at its first step in the second functional, once it is predicted to gain under 4 meV more in the first or 8 meV in the second, and that gain is counted. One that runs out of steps may have up to 50 meV left. The size correction (after Kumagai and Oba) uses a static permittivity of 29 to 31 by axis. Of two sites it is on the one that is lowest at a charge of −1, by 0.05 eV in PBEsol. Its other charges were started only there, and on another site its levels may differ.", "Aligned by the mean electrostatic potential, HSE06's valence-band top lies 0.70 eV below r²SCAN's, and its conduction-band bottom 0.62 eV above r²SCAN's, whose gap is 4.53 eV with the supercell's settings. Unless it is said below, a deep level stays put while those edges move, so its depth changes by that edge's shift.", "The formation energies and levels are from single points in our DFT code with r²SCAN, at the same k-point, on the structures that VASP relaxed: the perfect cell's and the defect's at charges of +3, +2, +1, 0 and −1. The elements' energies are our DFT code's too, as the chemical potentials are. The structures, the spins, the orbitals that decide which states count and the relaxation that follows a capture are VASP's. So are r²SCAN's own gap and band edges above.", "At a charge of −1, it has 2 Sc at 2.07 Å and 3 La at 2.37 to 2.78 Å, where O had 2 Sc at 2.10 Å and 3 La at 2.42 to 2.89 Å. At a charge of 0, with one unpaired electron and 70% of the atoms' spin on one N, it has 2 Sc at 2.18 Å and 3 La at 2.44 to 2.84 Å, where O had 2 Sc at 2.10 Å and 3 La at 2.42 to 2.89 Å. At a charge of +2, with one unpaired electron and 61% of the atoms' spin on one N, it has 1 O at 1.40 Å, 1 Sc at 2.18 Å and 2 La at 2.55 to 2.60 Å, where O had 2 Sc at 2.10 Å and 3 La at 2.42 to 2.89 Å (of which 1 La is now 3.65 Å away and 1 Sc is now 2.50 Å away), and lies 0.7 Å off the site, and one O atom has moved 1.0 Å towards the defect's site. At a charge of +3, it has 2 O at 1.37 to 1.63 Å, 1 Sc at 2.03 Å and 1 La at 2.36 Å, where O had 2 Sc at 2.10 Å and 3 La at 2.42 to 2.89 Å (of which 2 La are now 3.16 to 4.18 Å away and 1 Sc is now 3.24 Å away), and lies 1.4 Å off the site.", "At a charge of 0 the defect can capture an electron from the conduction-band bottom, which frees 3.75 eV. The energy that the atoms then give to phonons is too sensitive to the small forces that were left on the initial structure, so it isn't given, and nor is what follows from it. Any error in HSE06's gap passes into these energies.", "Much of the conduction-band bottom lies on La, whose 4f levels r²SCAN misplaces, so the defect's levels are less sure than usual.", "The closed shell at a charge of +1 came out unstable beside a stable open one, from whose structure it wasn't started. So a lower form or spin of it may have been missed, and its energy and levels aren't settled.", "These numbers aren't settled, and are only for information. With the Fermi level at the valence-band top, the formation energy came out at 1.09 eV at a charge of +1.", "N₂ and O₂ are taken as no richer than at 1000 K and 1 bar, and all else is at 0 K. With the Fermi level near enough to the valence-band top, or less than 1.56 eV below the conduction-band bottom, its energy is below zero, so it would form until it had pushed the Fermi level back.", "Its structure at a charge of +1 isn't described here, and may differ by bonds that are broken or made. No charge more positive than +3 was calculated, though it may reach one, so a level may be missing, and the formation energy too high. Only the nearest neighbours are listed, so longer bonds may be left out. HSE06 often makes so wide a gap too narrow, by a few tenths of an eV or, in the widest, by over 2 eV, so levels may lie further from one edge or both than is given, and one just inside the true gap may be missed. The edges' error also passes into the formation energies of charged states, and of those with a shallow or localised carrier.", "With two or more holes, this defect may have a lower structure than the search found, since the atoms around it can then bond or move in more ways than were tried. So the values that this is likeliest to change aren't given, and the others are for the structures that were found."]}, "run_times": {"this_property": ["Our DFT code, r²SCAN single point, 7 runs: from 10 s (20 atoms, 36 k-points) to 93 s (80 atoms, 1 k-point, spin-polarised, charged cell) on 4 vCPUs, summing to 6.1 min.", "Our DFT code, HSE06 single point with band energies (20 atoms, 24 k-points, bands at 4 k-points): 71 s on 16 vCPUs (AMD EPYC).", "Our DFT code, r²SCAN single point with band energies (20 atoms, 90 k-points, bands at 4 k-points): 12 s on 4 vCPUs (AMD EPYC).", "Our DFT code, r²SCAN DFPT Γ-point phonons, permittivity and Born charges with their ground state (20 atoms, 36 k-points, further k-points of its own for the field's response): 31 s on 16 vCPUs (AMD EPYC).", "pydefect, finite-size charge corrections, 21 runs: 1 to 3 s each on 4 vCPUs (AMD EPYC), summing to 47 s.", "Its runs, timed or not, include those on the perfect crystal, and any on an element, but not those behind its hull of competing phases."]}}